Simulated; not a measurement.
{"formula": "Ca2FePt4Ge3", "space_group": "P-4m2", "property": "Bader charges", "method": {"name": "r²SCAN, with Bader's analysis of the density", "program": "our DFT code", "known_error": "In our tests on over 100 crystals, our DFT code's and VASP's mean charges of an element differed by 0.01 e in the median, and by about 0.3 e at most, in perchlorates, where our DFT code's match a calculation with all the electrons."}, "notes": ["Sites are numbered by element in the order of the structure's list, and are given only where an element's atoms differ by 0.05 e or more.", "A Bader charge is not an oxidation state: in a salt it's usually smaller, and in an alloy it also counts how the atoms share the space.", "Our own script averages the atoms' charges, and gives any maximum of the density on a bond between two like atoms of a non-metal or metalloid to those atoms.", "Electrons between the atoms, as in an electride, count as an atom's unless the density has a maximum there.", "The values leave out spin–orbit coupling.", "The remaining notes are on the crystal's structure and ground state.", "r²SCAN puts the magnetic metals Cr, Fe and Co too low in energy beside many of their compounds, so one that has been made can seem unstable, most of all where that element is among its competing phases.", "r²SCAN can give a metal moments that are too large, or that the real one lacks, and can choose the wrong order."], "caution": "The crystal's structure or ground state is in some doubt; see the notes after the results.", "structure": {"cell": {"a": 4.181, "c": 10.501}, "sites": [["Ca", "2g", 0, 0.5, 0.2469], ["Fe", "1a", 0, 0, 0], ["Pt", "1c", 0.5, 0.5, 0.5], ["Pt", "1d", 0, 0, 0.5], ["Pt", "2g", 0, 0.5, 0.867], ["Ge", "1b", 0.5, 0.5, 0], ["Ge", "2g", 0, 0.5, 0.6368]], "relaxed_in": "r²SCAN", "starting_structure": "a calculated one from the Alexandria database"}, "values": {"mean_charges_e": {"Ca": 1.45, "Fe": 0.65, "Pt": -1.11, "Ge": 0.3}, "charges_of_unlike_sites_e": {"Pt1": -0.79, "Pt2": -0.79, "Pt3": -1.43, "Ge1": 0.26, "Ge2": 0.32}, "mean_basin_volumes_Å3": {"Ca": 13.3, "Fe": 12.6, "Pt": 24.0, "Ge": 16.1}}, "ground_state": {"method": "r²SCAN", "program": "our DFT code", "energy_above_hull_meV_per_atom": 32, "magnetic_order": "ferromagnetic", "kind_of_order_is_decided_in_this_method": false}, "notes_on_the_results": {"notes": ["The remaining notes are on the crystal's structure and ground state.", "The magnetic order is undecided, since the lowest states are too close to rank with confidence."]}, "run_times": {"this_property": ["Our DFT code, r²SCAN single point with Bader charges (10 atoms, 576 k-points, spin-polarised): 46 s on 16 vCPUs (AMD EPYC)."]}}